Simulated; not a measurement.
{"formula": "Hf7Zr3", "space_group": "Immm", "property": "plasma frequency and Fermi velocity", "method": {"name": "r²SCAN", "program": "The DFT code and BoltzTraP2 26.3.1", "known_error": "In our tests on 28 metals, its plasma frequencies missed the measured ones by 13% in the median and were mostly too high, most of all in the magnets Fe and FeSn, at 1.7 and 2.6 times the measured."}, "notes": ["BoltzTraP2 interpolated the bands from 1178 irreducible k-points. The sums over the Fermi surface are at 300 K, without spin–orbit coupling. The plasma frequency is Drude's, unscreened. All electrons are taken to have one mean free path λ, which isn't calculated. Correlations that make electrons heavier are left out."], "values": {"plasma_frequency_eV": 3.6, "rms_fermi_velocity_1e5_m_per_s": 3.27, "resistivity_times_mean_free_path_1e-16_ohm_m2": 13.4, "lowest_plasma_frequency_eV": 3.39, "highest_plasma_frequency_eV": 3.78, "resistivity_times_mean_free_path_along_best_axis_1e-16_ohm_m2": 12.5, "resistivity_times_mean_free_path_along_worst_axis_1e-16_ohm_m2": 15.7}, "structure": {"cell": {"a": 4.881, "b": 6.224, "c": 14.801}, "sites": [["Hf", "2a", 0, 0, 0], ["Hf", "4j", 0.5, 0, 0.2989], ["Hf", "8l", 0, 0.2505, 0.3957], ["Zr", "2d", 0.5, 0, 0.5], ["Zr", "4i", 0, 0, 0.2014]], "relaxed_in": "r²SCAN", "starting_structure": "a calculated one from the Alexandria database"}, "ground_state": {"method": "r²SCAN", "program": "dft", "energy_above_hull_meV_per_atom": 66, "magnetic_order": "none"}, "notes_on_the_results": {"notes": ["The plasma frequency is 3.78 eV along b, 3.63 along a and 3.39 along c, with a root mean square of 3.60. On their own k-mesh, these sums have 1.04 states per eV and atom at the Fermi level.", "The resistivity times λ is 12.5 × 10⁻¹⁶ Ω m² along a, 12.5 along b and 15.7 along c, with a harmonic mean of 13.4."]}, "run_times": {"this_property": ["r²SCAN single point with band energies, 7 runs (10 atoms, 200 k-points): from 16 s (bands at 65 k-points) to 92 s (bands at 320 k-points) on 16 vCPUs (Intel Xeon), summing to 4.8 min.", "BoltzTraP2, band interpolation and Boltzmann transport, 4 runs (10 atoms, 10 bands): from 4 s (65 irreducible k-points) to 9 s (1,178 irreducible k-points) on 4 vCPUs (AMD EPYC), summing to 22 s.", "Together these used 79 vCPU-minutes."]}}